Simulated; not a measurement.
{"formula": "Rh2Pd13", "space_group": "P-1", "property": "orbital make-up of the electronic states", "method": {"name": "r²SCAN, with Löwdin's projections of the states", "program": "our DFT code", "known_error": "In our tests on 61 crystals, our DFT code and VASP agreed within 0.05 eV on a centre and 1 point on a share nine times in ten, but another choice of orbitals often changes a share by 10 to 60% of itself, and typically moves a centre by 0.1 eV, or by 0.3 for an early metal's d and 0.7 for a metal's p."}, "notes": ["Our DFT code projects the states on free atoms' orbitals, made orthogonal by Löwdin's method, and our own script averages over energy, so counts and shares are approximate.", "A shell's centre is the mean energy of the middle 80% of its filled states, over all its element's atoms, and its marks are the means around their 10% and 90% points. Its count includes its share of the bonds, so a formally empty shell has one too.", "Energies are from the Fermi level, and states are counted down to −12 eV. A shell may have gaps between its marks, so its centre is a mean and needn't be a level. Weight in a distant band can pull a mark far out, and the centre too.", "Densities of states are of both spins, and are converged to about 5%, except beside narrow peaks and in dips. Those at the Fermi level are averaged over about 0.1 eV, so beside a steep edge they take in its tail.", "The rest of the states lies in shells that aren't named, such as most elements' outer s, or in no orbital, as between the atoms. Most metals' empty p shells aren't projected on, so their neighbours' counts and shares take in part of that weight.", "The remaining notes are on the crystal's structure and ground state.", "r²SCAN can give a metal moments that are too large, or that the real one lacks, and can choose the wrong order."], "caution": "The crystal's structure or ground state is in some doubt; see the notes after the results.", "structure": {"cell": {"a": 4.78, "b": 6.172, "c": 8.279, "alpha": 102.96, "beta": 106.63, "gamma": 97.37}, "sites": [["Rh", "2i", 0.4009, 0.8057, 0.5324], ["Pd", "1a", 0, 0, 0], ["Pd", "2i", 0.0043, 0.0029, 0.3353], ["Pd", "2i", 0.1972, 0.3998, 0.5984], ["Pd", "2i", 0.2001, 0.4007, 0.9336], ["Pd", "2i", 0.2079, 0.4032, 0.2701], ["Pd", "2i", 0.397, 0.8005, 0.8637], ["Pd", "2i", 0.4024, 0.8011, 0.2028]], "relaxed_in": "r²SCAN", "starting_structure": "a calculated one from the Alexandria database"}, "values": {"filled_shells": {"Rh 4d": {"electrons_per_atom": 8.1, "centre_eV": -2.65, "lower_mark_eV": -5.0, "upper_mark_eV": -0.5}, "Pd 4d": {"electrons_per_atom": 9.2, "centre_eV": -2.7, "lower_mark_eV": -4.8, "upper_mark_eV": -0.6}}, "states_at_the_fermi_level_per_eV_per_atom": 0.98, "mean_states_per_eV_per_atom_in_ranges_from_the_fermi_level": {"−1.5 to 0 eV": 1.67, "−0.3 to 0 eV": 1.22, "0 to 0.3 eV": 0.98, "0 to 1.5 eV": 0.56}, "shares_at_the_fermi_level_percent": {"Pd 4d": 77, "Rh 4d": 15, "the rest": 8}, "states_at_the_fermi_level_per_eV_per_atom_of_its_element": {"Rh 4d": 1.1, "Pd 4d": 0.87}}, "ground_state": {"method": "r²SCAN", "program": "our DFT code", "energy_above_hull_meV_per_atom": 22, "magnetic_order": "ferromagnetic"}, "notes_on_the_results": {"notes": ["Within 1.5 eV of the Fermi level the density of states, per eV and atom and averaged over about 0.1 eV, is highest (2.09) at −0.50 eV. Within 1.5 eV of the Fermi level it is lowest (0.23) at the upper end of that range.", "The remaining notes are on the crystal's structure and ground state.", "The ground state leaves out spin–orbit coupling, which is strong on Rh, and can change or remove the moments, and with them the order and any gap."]}, "run_times": {"this_property": ["Our DFT code, r²SCAN single point with density of states (15 atoms, 240 k-points, 1,485-point k-mesh for the density of states, spin-polarised): 6.1 min on 16 vCPUs (Intel Xeon)."]}}